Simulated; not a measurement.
{"formula": "HgCd3Se4", "space_group": "P-43m", "property": "infrared spectrum", "method": {"name": "r²SCAN+rVV10, from the harmonic vibrations at Γ and the Born charges, with the response to a field in r²SCAN", "program": "dft", "known_error": "In our tests of r²SCAN on 200 measured infrared and Raman lines of 41 crystals, half of the frequencies were within 1.6% and nine in ten within 7%, soft ones worst, but no intensity was compared with a measurement."}, "notes": ["By symmetry, the optical modes are A1 + E, seen in Raman spectra alone; 4T2, seen in both Raman and infrared spectra; and 2T1, seen in neither.", "The lines are at their harmonic, transverse frequencies. Stability away from Γ wasn't calculated. Intensities are areas, averaged over directions and for a mole of the formula as it's written. A relative one has the largest as 100, and is null where symmetry forbids the line. Only the main shares of the kinetic energy are given. A line with no motion named may still stretch bonds.", "The values leave out spin–orbit coupling.", "The remaining notes are on the crystal's structure and ground state.", "Without spin–orbit coupling, a narrow gap in r²SCAN+rVV10 of a compound of Sb, Te, Hg or Tl can be too wide as well as too narrow.", "With spin–orbit coupling a gap in r²SCAN+rVV10 is usually too narrow, so it needn't be nearer the real one than the gap without."], "caution": "Some of these results are doubtful; see the notes after them.", "structure": {"cell": {"a": 6.113}, "sites": [["Hg", "1a", 0, 0, 0], ["Cd", "3c", 0, 0.5, 0.5], ["Se", "4e", 0.2516, 0.2516, 0.2516]], "relaxed_in": "r²SCAN+rVV10", "starting_structure": "a calculated one from the Alexandria database"}, "values": {"infrared_active_lines": 4, "strongest_line_cm-1": null}, "ground_state": {"method": "r²SCAN+rVV10", "program": "dft", "energy_above_hull_meV_per_atom": 9, "magnetic_order": "none"}, "notes_on_the_results": {"notes": ["The response to a field didn't converge with the k-points. The DFT code puts the error of ε∞ at 0.67. So the spectrum's numbers are only as calculated, and none but the number of lines counts as a value.", "The Born charges, as means over directions and each element's atoms, are 2.81 for Hg, 2.29 for Cd and −2.42 for Se. A flat surface's strongest phonon polariton, at which the permittivity is −1, lies at 195 cm⁻¹.", "The highest longitudinal wave lies at 199 cm⁻¹."]}, "run_times": {"this_property": ["r²SCAN+rVV10 finite-difference Γ-point phonons with their ground state (8 atoms, 256 k-points): 82 s on 16 vCPUs (AMD EPYC).", "r²SCAN DFPT permittivity and Born charges with their ground state, 2 runs (8 atoms): 3.3 min (256 k-points, 600-point k-mesh for the field's response in a reduced basis) and 8.6 min (686 k-points, 1,600-point k-mesh for the field's response in a reduced basis) on 16 vCPUs (AMD EPYC).", "Together these used 3.5 vCPU-hours."]}}